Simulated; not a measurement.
{"formula": "Y2PtCuAl4", "space_group": "Amm2", "property": "optical response and colour of a metal", "method": {"name": "r²SCAN", "program": "dft", "known_error": "In our tests on 21 metals, its reflectance near 633 nm missed the measured one by 4 percentage points in the median, but by 19 to 28 in copper, TiN and AuAl₂, and in an earlier test by 38 in VN."}, "notes": ["The spectrum is that of independent particles, without local fields or spin–orbit coupling. The free electrons' damping isn't calculated, but taken as 0.1 eV. The transitions between bands are smeared by 0.1 eV, and their lifetimes, which would smooth peaks and dips, are left out.", "A reflectance is a flat surface's at normal incidence, and the colour is that of its mirror reflection in daylight. They and ε are means over polarisations. The film is free-standing and has that mean ε, and the sunlight is AM1.5G. The sphere is far smaller than the wavelength, and a value for a range is a mean over photon energy.", "The lowest plasmon is taken as the first energy at which ε₁ rises through zero with an ε₂ under 2, or under 5 if that zero is sharp. The strongest peak of energy loss can lie far higher. Over 8 eV ε₁ often grazes zero, so the plasmon can be many eV wide, and another zero could have counted. Its energy hasn't been tested against measurement."], "values": {"unscreened_plasma_energy_of_free_electrons_eV": 3.41, "least_unscreened_plasma_energy_over_polarisations_eV": 2.35, "polarisation_of_plasmon_and_onset": "along b", "lowest_plasmon_eV": 15.15, "interband_onset_eV": null, "reflectance_percent": {"450 nm": 52, "550 nm": 54, "633 nm": 56, "650 nm": 57}, "permittivity_at_633_nm": {"ε1": -0.11, "ε2": 24}, "interband_ε2": {"0.5 eV": 17, "0.75 eV": 19, "1 eV": 21, "1.25 eV": 29, "1.5 eV": 34, "2 eV": 23, "3 eV": 13, "5 eV": 8.8}, "plasmonic_quality_−ε1/ε2_at_633_nm": 0.0, "colour_CIELAB": {"L*": 79, "a*": 0, "b*": 2, "C*": 2}, "sunlight_absorbed_by_an_opaque_piece_percent": 45, "daylight_through_a_10_nm_film_percent": 21, "width_of_hyperbolic_range_eV": 0.0, "absorption_of_a_small_sphere_in_water_um2_per_um3": {"400 to 700 nm": 15, "700 to 1350 nm": 3.9}, "mean_interband_ε2_from_800_to_2500_nm": 24}, "structure": {"cell": {"a": 6.826, "b": 4.224, "c": 10.264}, "sites": [["Y", "2a", 0, 0, 0], ["Y", "2b", 0.5, 0, 0.1388], ["Pt", "2a", 0, 0, 0.2811], ["Cu", "2b", 0.5, 0, 0.8593], ["Al", "4c", 0.1986, 0, 0.7179], ["Al", "4c", 0.3069, 0, 0.4246]], "relaxed_in": "r²SCAN", "starting_structure": "a calculated one from the Open Quantum Materials Database"}, "ground_state": {"method": "r²SCAN", "program": "dft", "energy_above_hull_meV_per_atom": 6, "magnetic_order": "none"}, "notes_on_the_results": {"notes": ["The free electrons' plasma energy is 3.41 eV (2.4 along a, 4.1 along b and 3.5 along c). The plasmon is given for light polarised along b, where the crystal conducts best. That polarisation's ε₁ first rises through zero at 0.90 eV, but with an ε₂ of 20 that is too damped to count as a plasmon. The lowest zero that is sharp, or has little loss, is the plasmon at 15.15 eV.", "Up to 8 eV, the mean ε₂ of the transitions between bands has a local peak of 34 at 1.5 eV. For light polarised along b, the ε₂ of the transitions between bands is already over 1 at 0.3 eV, the lowest energy that is looked at, so no onset is given. A clear window, in which it stays under 1 just above the plasmon, is looked for only where the plasmon lies under 5 eV.", "At 633 nm, by axis, ε is −0.15 + 26i along a, −0.46 + 21i along b and 0.27 + 24i along c. Depending on the polarisation, it reflects 58% along a, 55% along b and 56% along c, a contrast of 3 points.", "The absorption of a small sphere of it in water has no strong, clear peak between 0.5 and 5 eV, but rises to 59 μm² per μm³ by 5 eV. The sphere's plasmon needs ε₁ near −3.5 and a small ε₂.", "From 2.76 eV to 4.48 eV, ε₁ is negative for one polarisation and positive for another, and that is the widest of several such stretches. But to count as hyperbolic it has to be larger in size than ε₂ in both, and no such range is 0.05 eV wide. Within that stretch it comes nearest at 3.76 eV, where ε is −4.1 + 11i along a, 2.8 + 12i along b and −0.75 + 8.3i along c."]}, "run_times": {"this_property": ["r²SCAN single point with independent-particle optics (8 atoms, 480 k-points, 59 empty bands, k·p interpolation between the k-points): 26 min on 4 vCPUs (AMD EPYC)."]}}